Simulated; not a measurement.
{"formula": "La7Y", "space_group": "Fm-3m", "property": "electric field gradients and quadrupole couplings", "method": {"name": "r²SCAN", "program": "dft", "known_error": "In our tests on 74 crystals, 83 quadrupole couplings of various elements lay typically 10% from the measured ones, and within 25% four times in five, though small ones can be far off."}, "notes": ["The gradients are for atoms at rest. Vzz is the tensor's principal value of largest size. A coupling is the size of eQVzz/h, for the isotope's tabulated quadrupole moment Q (Stone, IAEA, INDC(NDS)-0833, 2021). A site's number counts its element's sites in the structure's order."], "structure": {"cell": {"a": 10.539}, "sites": [["La", "4a", 0, 0, 0], ["La", "24d", 0, 0.25, 0.25], ["Y", "4b", 0.5, 0.5, 0.5]], "relaxed_in": "r²SCAN", "starting_structure": "a calculated one from the Alexandria database"}, "values": {"sites": {"La1": {"Vzz_1e21_V_per_m2": 0.0}, "La2": {"Vzz_1e21_V_per_m2": -3.3, "asymmetry": 0.24, "Vzz_axis": "along ⟨110⟩ (towards a neighbouring Y)", "isotope": "139La", "quadrupole_coupling_size_MHz": 16.4, "highest_NQR_line_MHz": 3.5}, "Y": {"Vzz_1e21_V_per_m2": 0.0}}}, "ground_state": {"method": "r²SCAN", "program": "dft", "energy_above_hull_meV_per_atom": 16, "magnetic_order": "none"}, "notes_on_the_results": {"notes": ["The remaining notes are on the crystal's structure and ground state.", "An estimate puts this formula's other structure higher. It rests on a stored DFT result in the DFT code's r²SCAN+rVV10, shifted by a fit to the scale of the DFT code's r²SCAN. Only the shift depends on a structure that a learned potential relaxed."]}, "run_times": {"this_property": ["r²SCAN single point with electric field gradients, 2 runs (8 atoms): 12 s (9×9×9 k-mesh) and 28 s (11×11×11 k-mesh) on 4 vCPUs (AMD EPYC)."]}}